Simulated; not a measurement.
{"formula": "Tb3Cu3Sb4", "space_group": "I-43d", "property": "point defect", "of": {"defect": "interstitial H"}, "method": {"name": "HSE06 supercell at one k-point, with the atoms held where r²SCAN left them after a search in PBEsol, and corrected for its size", "program": "VASP 6.6.1, with our DFT code for the band gap and the permittivities, and pydefect 0.10.1 for the correction", "known_error": "Hydrogen's levels were 0.09 eV from measured ones on average in eight semiconductors."}, "notes": ["Charges from +1 to −1 were calculated, in a supercell of 60 atoms whose images lie 9.6 Å apart. There, at one mean-value k-point, away from Γ, VASP relaxed eleven defect structures with PBEsol, and then, with r²SCAN, the best at each charge that the defect held. A relaxation stops, often at its first step in the second functional, once it is predicted to gain under 4 meV more in the first or 8 meV in the second, and that gain is counted. One that runs out of steps may have up to 50 meV left. The size correction (after Kumagai and Oba) uses a static permittivity of 27, from our DFT code's perturbation theory with r²SCAN. That functional gives this crystal a direct gap of only 0.46 eV, so the permittivity is a rough one, from a coarse k-mesh that avoids the points of high symmetry.", "Only its likeliest places were calculated, so a lower one may have been missed. Only the nearest neighbours are listed, so longer bonds may be left out.", "A shallow level's depth isn't the hybrid's own, since the model takes its mass and permittivity from the study in r²SCAN.", "The remaining notes are on the crystal's structure and ground state.", "Tb is calculated as trivalent, with its 4f electrons held in the core, so their moment and levels are left out. Its PAW file is pslibrary's, regenerated with an added f projector that was set by agreement with VASP.", "With spin–orbit coupling a gap in r²SCAN is usually too narrow, so it needn't be nearer the real one than the gap without.", "The ground state's values with spin–orbit coupling are our DFT code's without it, plus the changes that VASP finds in r²SCAN, since our DFT code can't add it with our PAW files that hold 4f electrons in the core."], "caution": "The crystal's structure or ground state is in some doubt; see the notes after the results.", "values": {"host_band_gap_eV": 0.58, "stable_charges": [1, 0], "transition_levels": [{"charges": "+1/0", "above_valence_band_eV": 0.58, "below_conduction_band_eV": 0.0, "kind": "shallow donor"}]}, "structure": {"cell": {"a": 9.564}, "sites": [["Tb", "12a", 0.375, 0, 0.25], ["Cu", "12b", 0.875, 0, 0.25], ["Sb", "16c", 0.0787, 0.0787, 0.0787]], "relaxed_in": "r²SCAN", "starting_structure": "a calculated one from the Materials Project"}, "ground_state": {"method": "r²SCAN", "program": "our DFT code", "energy_above_hull_meV_per_atom": 0, "magnetic_order_without_4f_moments": "none"}, "notes_on_the_results": {"notes": ["VASP then ran HSE06 on three of the defect's structures and on the perfect cell, with the atoms held. Those are the states that were stable in r²SCAN or might become so, and the hybrid hasn't tested any other charge. The valence-band top is the perfect cell's highest level, moved by r²SCAN's step from its k-point to the true top, and the gap of 0.6 eV is HSE06's by our DFT code. These values leave out spin–orbit coupling, which narrows the ground state's gap by 0.10 eV. The 4f electrons of Tb are held in the core, so any band edge, level or trapping that they would bring is left out.", "As the Fermi level rises through the gap, the defect's charge goes from +1 to 0. (+1/0) is shallow: no deeper state of its electron was found, and a hydrogen-like model with a calculated band mass of 0.27 free-electron masses binds it by under 0.01 eV. No negative state was found to be stable in the gap (though the crossing (+1/−1) lies only 0.12 eV inside the conduction band).", "Counting from the valence-band top, the study from r²SCAN's energies, in the same gap, has (+1/0) shallow, under 0.01 eV from the conduction-band bottom by a hydrogen-like model.", "At a charge of +1, it has 1 Sb at 1.84 Å.", "The remaining notes are on the crystal's structure and ground state.", "The ground state's band edges weren't searched for again with spin–orbit coupling, so its gap with that may be too wide.", "Without spin–orbit coupling, a narrow gap in r²SCAN of a compound of Sb, Te, Hg or Tl can be too wide as well as too narrow."]}, "run_times": {"this_property": ["Our DFT code, r²SCAN single point (20 atoms, 3×3×3 k-mesh): 27 s on 4 vCPUs (Intel Xeon).", "Our DFT code, HSE06 single point with band energies (20 atoms, 32 k-points, bands at 1 k-point): 5.8 min on 16 vCPUs (Intel Xeon).", "Our DFT code, r²SCAN single point with band energies (20 atoms, 4×4×4 k-mesh, bands at 4 k-points): 62 s on 4 vCPUs (Intel Xeon).", "Our DFT code, r²SCAN DFPT permittivity and Born charges with their ground state (20 atoms, 3×3×3 k-mesh): 4.4 min on 16 vCPUs (AMD EPYC).", "Our DFT code, r²SCAN DFPT Γ-point phonons with their ground state (20 atoms, 3×3×3 k-mesh): 13 min on 16 vCPUs (AMD EPYC).", "pydefect, finite-size charge corrections, 13 runs: 2 s each on 4 vCPUs, summing to 26 s.", "Its runs, timed or not, include those on the perfect crystal, and the semilocal search for the defect's structures."]}}